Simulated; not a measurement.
{"property": "core-level binding energies and their shifts (XPS)", "surface": "bare Ru(0001)", "species": "What this step leaves on the surface.", "step": "Ligand's decomposition on a metal, on bare Ru(0001): first Me is adsorbed alone; and in this step it breaks at its C–H bond", "equation": "Me* → CH₂* + H*", "notation": "A star marks what is bound to the surface.", "molecules": ["CH₄, methane"], "structure_from": "r²SCAN+rVV10 in our DFT code relaxed it, after a search with a learned potential. In that functional the step's energy is -0.21 eV, where a negative one is downhill. That doesn't show that the step occurs, and the product may have lower forms.", "series": ["Core levels after a step on several surfaces: first Me is adsorbed alone; and in this step it breaks at its C–H bond, changing the surface", "Core levels after a step on bare Ru(0001): first L is adsorbed alone; and in this step it breaks at its C–H bond, changing the ligand L"], "slab": "The slab was cut from the bulk crystal, with 4 atomic layers. The lowest 2 are held at the bulk's places. Here its cell has 64 Ru, C and 3 H in all, on 1.01 nm², which makes 0.99 of the added species per nm².", "definition": "A binding energy is the energy that takes one electron out of that atom's core shell, with the other electrons relaxed and the nuclei held, as in the main line of an X-ray photoelectron spectrum (XPS). It counts from the Fermi level. For a shift from a gas, the clean face's work function is added. A shift is this line less the other, so that a positive one is a higher binding energy. Its initial-state part is the change in the depth of the shell's Kohn–Sham level without a hole, and its final-state part is the rest, which is negative where the hole is better screened. Satellites, multiplets and vibrations are left out.", "method": "Plane-wave PAW DFT in VASP 6.6.1, in r²SCAN, RPBE and PBEsol, all on that one structure, with a cutoff of 450 eV, real-space projectors, Gaussian smearing of 0.15 eV, a shifted 3×3 mesh, and the Coulomb kernel cut off across the vacuum. The PAW files are Ru, C and H. Each energy is the difference of two self-consistent total energies, with and without the hole (ΔSCF). The hole is spherical and has no spin, and the rest of the core is frozen. The runs have no spin. The electron goes to the Fermi level. Our own classical correction, for a charge and its mirror image with the calculated dipole, takes out the repulsion of the hole's periodic images. Charges are Bader's, from critic2, and count the hole's own. They're only a rough guide to a shift, since a hole makes its atom's basin swell, and the border between two atoms of one element moves easily. So a species' gain of Bader electrons overstates what the hole draws from the slab, most of all where its atom is bonded to the surface. A bond here is a distance within about 0.4 Å of the sum of two covalent radii.", "scale": "The calculation gives only differences, so each functional is made to match one measured line of each element, which no shift depends on: C 1s at 290.84 eV in CH4 gas (as given by Wang and Chong, 2025); Ru 3d5/2 at 280 eV from the Fermi level in ruthenium (as given by the X-Ray Data Booklet).", "known_errors": "Our lab check was on faces of metals, clean and with atoms or small molecules. r²SCAN missed 19 measured shifts of the substrate's own top atoms by 0.07 eV on average, or 20% of their mean size (RPBE by 0.06 eV and PBEsol by 0.06 eV), and by 0.1 at most, and had the right sign in 15 of the 15 of 0.2 eV or more. It missed 34 binding energies by 0.20 eV on average, or 0.05% (RPBE by 0.26 eV and PBEsol by 0.27 eV), and by 0.7 at most. In a change of those from one species or surface to another it missed by 0.29 eV, or 23% of the changes' mean size. That met our own marks. On the molecules by which we chose the PAW files, r²SCAN's shifts differed on average from those of all-electron PySCF, whose whole core relaxes, by 0.05 eV for C (1%; 10 molecules; 0.03 eV in the final-state part alone) and 0.34 eV for Ru (5%; 3 molecules; 0.07 eV in the final-state part alone). In tests on Al, Cu or Ru, a line moved by 0.02 eV on average and 0.07 at most with the holes twice as far apart, at the same coverage (6 holes, in PBEsol); by 0.01 eV on average and 0.02 at most with a finer k-mesh (6 holes, in PBEsol); by 0.04 eV on average and 0.14 at most with a cutoff of 600 eV and exact projectors (6 holes, in r²SCAN). At the top of a tall species the holes' distance moved one by 0.11 eV. No thicker slab of a metal was tested. No shift of a surface species from a free molecule was checked against measurements, and such a one also has the error of the face's vacuum level. The lines are for this coverage, and include the field of the species in the other cells. In three PBEsol tests outside metals, a quarter of the coverage moved a line by 0.14 to 0.37 eV, or 14 to 27% of the species' change to the vacuum level. A line also depends on its structure: bonds 0.02 Å shorter moved one molecule's Hf 4f by 0.22 eV.", "substrate": {"about": "Its own lines are of a hole in a supercell of 96 atoms of the bulk crystal, at the slab's calculated lattice. The scales' crystals have lattices of their own, so even a pure metal's line can differ a little from the one that sets its scale.", "binding_energy_eV": {"Ru 3d5/2": {"r²SCAN": 279.99, "RPBE": 280.0, "PBEsol": 279.99}}, "clean_face's_work_function_eV": {"r²SCAN": 5.05, "RPBE": 4.87, "PBEsol": 5.17}, "work_function_with_the_species_in_r²SCAN_eV": 4.82}, "lines": [{"line": "C 1s", "atom": "C1", "which_is": "C in CH2, bonded to 2 H, and to 3 Ru of the surface", "atoms_like_it_with_itself": 1, "bond_lengths_ang": {"H": [1.1, 1.22], "surface Ru": [2.06, 2.06, 2.14]}, "height_over_the_clean_face's_outermost_heavy_atom_ang": 1.4, "binding_energy_eV": {"r²SCAN": 283.51, "RPBE": 283.61, "PBEsol": 283.73}, "shifts": [{"from": "free CH4's C bonded to 4 H", "eV": {"r²SCAN": -2.29, "RPBE": -2.37, "PBEsol": -1.94}, "initial-state_part_in_r²SCAN_eV": 2.53, "final-state_part_in_r²SCAN_eV": -4.82}], "in_r²SCAN": {"bader_charge_without_and_with_the_hole_e": [-0.53, -1.09], "species'_gain_of_bader_electrons_with_the_hole": 1.0, "correction_for_the_hole's_images_already_included_eV": 0.0}}, {"line": "Ru 3d5/2", "atom": "Ru2", "which_is": "surface Ru bonded to H and 9 Ru, and to C of the species", "atoms_like_it_with_itself": 2, "bond_lengths_ang": {"H": [1.84], "Ru": "2.62 to 2.80", "species C": [2.06]}, "height_over_the_clean_face's_outermost_heavy_atom_ang": 0.1, "binding_energy_eV": {"r²SCAN": 279.8, "RPBE": 279.81, "PBEsol": 279.8}, "shifts": [{"from": "the substrate's own line", "eV": {"r²SCAN": -0.2, "RPBE": -0.19, "PBEsol": -0.2}, "initial-state_part_in_r²SCAN_eV": -0.16, "final-state_part_in_r²SCAN_eV": -0.04}], "in_r²SCAN": {"bader_charge_without_and_with_the_hole_e": [0.17, -0.15], "correction_for_the_hole's_images_already_included_eV": 0.0}}, {"line": "Ru 3d5/2", "atom": "Ru3", "which_is": "surface Ru bonded to H and 9 Ru", "atoms_like_it_with_itself": 2, "bond_lengths_ang": {"H": [1.92], "Ru": "2.58 to 2.72"}, "height_over_the_clean_face's_outermost_heavy_atom_ang": 0.0, "binding_energy_eV": {"r²SCAN": 279.7, "RPBE": 279.71, "PBEsol": 279.71}, "shifts": [{"from": "the substrate's own line", "eV": {"r²SCAN": -0.29, "RPBE": -0.29, "PBEsol": -0.28}, "initial-state_part_in_r²SCAN_eV": -0.23, "final-state_part_in_r²SCAN_eV": -0.06}], "in_r²SCAN": {"bader_charge_without_and_with_the_hole_e": [0.01, -0.27], "correction_for_the_hole's_images_already_included_eV": 0.0}}, {"line": "Ru 3d5/2", "atom": "Ru4", "which_is": "surface Ru bonded to 9 Ru, and to C of the species", "atoms_like_it_with_itself": 1, "bond_lengths_ang": {"Ru": "2.61 to 2.80", "species C": [2.06]}, "height_over_the_clean_face's_outermost_heavy_atom_ang": 0.1, "binding_energy_eV": {"r²SCAN": 279.77, "RPBE": 279.77, "PBEsol": 279.77}, "shifts": [{"from": "the substrate's own line", "eV": {"r²SCAN": -0.22, "RPBE": -0.23, "PBEsol": -0.22}, "initial-state_part_in_r²SCAN_eV": -0.17, "final-state_part_in_r²SCAN_eV": -0.05}], "in_r²SCAN": {"bader_charge_without_and_with_the_hole_e": [0.1, -0.22], "correction_for_the_hole's_images_already_included_eV": 0.0}}], "agreement_of_the_functionals": {"shifts_whose_sign_they_agree_on": 4, "shifts_whose_sign_they_disagree_on": 0, "their_mean_span": "0.11 eV, or 15% of the shifts' mean size"}, "clean_face's_top_atoms'_binding_energies_in_r²SCAN_eV": ["Ru bonded to 9 Ru, 0.0 Å deep: 279.65", "Ru bonded to 12 Ru, 2.0 Å deep: 280.16"], "structure": {"about": "In Å, with z along the outward normal. The atoms with lines are numbered, and the rest of the species and the slab's nearest atoms follow.", "cell_ang": [[10.788, 0.0, 0.0], [-5.394, 9.343, 0.0], [0.0, 0.0, 19.0]], "atoms": ["C1 0.00 0.00 0.00", "Ru2 -1.42 -0.73 -1.31", "Ru3 -2.72 -3.07 -1.39", "Ru4 1.39 -0.75 -1.32", "H -0.01 1.17 0.35", "H 0.03 -0.43 1.01", "Ru -0.03 1.64 -1.37", "H -2.72 -1.51 -0.26", "Ru -2.72 -4.61 -3.46", "Ru -4.07 -2.27 -3.45", "Ru -1.37 -2.27 -3.44", "Ru 2.66 0.06 -3.45", "Ru 4.00 -0.72 -1.40", "Ru -2.71 0.06 -3.45", "Ru 1.32 -2.27 -3.45", "Ru 2.66 -3.04 -1.40", "Ru -4.07 -0.70 -1.39", "Ru -1.38 -5.38 -1.41", "Ru -4.07 -5.38 -1.41", "Ru -0.02 0.05 -3.49", "Ru -0.02 -3.10 -1.41", "Ru -5.43 -3.05 -1.41", "Ru 2.71 1.64 -1.41", "Ru -2.76 1.65 -1.41", "Ru -1.38 3.96 -1.41"]}, "run_times": ["the ground state of a slab in VASP, in PBEsol and then RPBE and then r²SCAN (68 atoms): 857 s on 16 vCPUs (Intel Xeon).", "a core hole of a slab in VASP, in PBEsol and then RPBE and then r²SCAN, 4 runs (68 atoms): 1,037 to 1,639 s each on 16 vCPUs (AMD EPYC, Intel Xeon)."]}